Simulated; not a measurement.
{"formula": "KSn4(PO4)3", "space_group": "R3c", "property": "dielectric response", "method": {"name": "r²SCAN perturbation theory, at 0 K", "program": "dft", "known_error": "In our tests against measurements, in r²SCAN, electronic permittivities of main-group and closed-shell compounds were typically 4% too high (65 crystals), and static ones under 20 were 4% off (85, mostly measured at room temperature)."}, "notes": ["The indices and the reflectance, at normal incidence, hold well below the gap and above the vibrations, and the polarisability is by Clausius and Mossotti's relation. A single permittivity is a mean over directions, and the single index and the reflectance follow from the mean electronic permittivity. The principal indices are listed lowest first, and the birefringence is their spread.", "Tensors have x along a and y in the plane of a and b, and a Born tensor is that of the atom at its site's listed position, with a row for each direction of the field. An element's sites are numbered in the structure's order.", "The listed frequencies are harmonic, at Γ and transverse, with each degenerate set given once. Stability away from Γ wasn't calculated.", "The static permittivity is for a cell that keeps its shape, so it leaves out any part from a piezoelectric strain.", "The values leave out spin–orbit coupling.", "The remaining notes are on the crystal's structure and ground state.", "The gap in r²SCAN is typically 20 to 30% too narrow, by our tests."], "values": {"static_permittivity": 6.82, "electronic_permittivity": 3.28, "ionic_permittivity": 3.53, "refractive_index": 1.81, "principal_refractive_indices": [1.805, 1.816, 1.816], "birefringence": 0.011, "reflectance_below_the_gap": 0.083, "electronic_polarisability_Å3_per_formula_unit": 35.4, "static_permittivity_tensor": [[6.72, 0, 0], [0, 6.72, 0], [0, 0, 7.0]], "electronic_permittivity_tensor": [[3.3, 0, 0], [0, 3.3, 0], [0, 0, 3.26]], "born_charges_e": [{"site": "K", "mean": 1.19, "tensor": [[1.21, -0.03, 0], [0.03, 1.21, 0], [0, 0, 1.15]]}, {"site": "Sn1", "mean": 2.61, "tensor": [[2.4, -0.26, 0], [0.26, 2.4, 0], [0, 0, 3.02]]}, {"site": "Sn2", "mean": 2.73, "tensor": [[2.57, 0.19, -0.29], [0.08, 3.12, -0.24], [0.2, -0.22, 2.51]]}, {"site": "P", "mean": 3.93, "tensor": [[3.94, -0.45, -0.3], [0.61, 3.95, 1.13], [0.59, -0.69, 3.91]]}, {"site": "O1", "mean": -1.96, "tensor": [[-1.39, -0.08, -0.53], [0.16, -1.11, -0.21], [-0.34, -0.43, -3.38]]}, {"site": "O2", "mean": -2.0, "tensor": [[-2.88, -1.01, -0.32], [-1.32, -1.84, -0.18], [-0.51, -0.52, -1.28]]}, {"site": "O3", "mean": -2.03, "tensor": [[-3.37, 0.44, 0.85], [0.61, -1.28, -0.15], [0.41, -0.25, -1.43]]}, {"site": "O4", "mean": -1.95, "tensor": [[-2.49, -0.54, -0.69], [-0.75, -1.63, -0.8], [-0.93, -0.49, -1.72]]}], "infrared_active_frequencies_cm-1": [21, 23, 35, 49, 63, 84, 86, 104, 106, 110, 120, 124, 131, 135, 149, 151, 157, 158, 170, 180, 196, 198, 250, 259, 266, 278, 291, 300, 305, 310, 312, 377, 393, 427, 445, 451, 455, 562, 565, 572, 579, 580, 585, 592, 593, 598, 964, 967, 969, 988, 989, 993, 995, 998, 1007, 1055, 1055, 1061], "permittivity_that_each_adds": [0.02, 0.11, 0.0, 0.0, 0.07, 0.08, 0.11, 0.0, 0.04, 0.1, 0.0, 0.0, 0.15, 0.01, 0.03, 0.08, 0.19, 0.12, 0.03, 0.0, 0.22, 0.04, 0.1, 0.03, 0.13, 0.0, 0.54, 0.22, 0.0, 0.12, 0.06, 0.0, 0.02, 0.0, 0.02, 0.01, 0.01, 0.0, 0.04, 0.0, 0.06, 0.01, 0.0, 0.07, 0.01, 0.02, 0.01, 0.0, 0.01, 0.19, 0.15, 0.05, 0.08, 0.02, 0.01, 0.0, 0.02, 0.08], "other_optical_frequencies_cm-1": [51, 54, 97, 122, 150, 166, 188, 197, 252, 291, 310, 393, 459, 572, 599, 614, 969, 1002, 1048, 1083], "highest_polar_longitudinal_frequency_cm-1": 1114}, "structure": {"cell": {"a": 9.829, "c": 24.57}, "sites": [["K", "6a", 0, 0, -0.0007], ["Sn", "6a", 0, 0, 0.1492], ["Sn", "18b", 0.1593, 0.409, 0.453], ["P", "18b", 0.005, 0.4703, 0.2494], ["O", "18b", 0.0114, 0.4681, 0.6932], ["O", "18b", 0.0381, 0.2504, 0.9137], ["O", "18b", 0.1119, 0.3712, 0.1266], ["O", "18b", 0.1673, 0.4907, 0.2634]], "relaxed_in": "r²SCAN", "starting_structure": "a measured one from the Crystallography Open Database"}, "ground_state": {"method": "r²SCAN", "program": "dft", "energy_above_hull_meV_per_atom": 0, "magnetic_order": "none"}, "notes_on_the_results": {"notes": ["Of the 3.53 that the ions add to the mean permittivity, 0.54 comes from the vibration at 291 cm⁻¹ (kinetic energy 66% O, 19% Sn and 15% P). The lowest vibration that adds 0.1 or more is at 23 cm⁻¹ (70% Sn and 21% O), and adds 0.11. The polar vibrations' mean frequency, weighted by what each adds and taken over inverse squares, is 107 cm⁻¹. That leaves out those under 23 cm⁻¹, which together add only 0.02.", "The lowest optical vibration's kinetic energy is 72% Sn and 18% O, and the highest one's 60% O and 40% P."]}, "run_times": {"this_property": ["r²SCAN DFPT Γ-point phonons, permittivity and Born charges with their ground state (40 atoms, 16 k-points, further k-points of its own for the field's response): 5.3 min on 16 vCPUs (Intel Xeon)."]}}